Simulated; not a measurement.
{"subject": "Segregation of Al in place of Mo to the coincidence interface of tetragonal MoSi2(110) with O-terminated α-quartz SiO2(0001)", "series": ["Guests in place of Mo at the coincidence interface of tetragonal MoSi2(110) with O-terminated α-quartz SiO2(0001), in which the guest changes", "Al in place of Mo at the interfaces of MoSi2 (C11b), in which the other material or the faces that meet changes"], "method": "Plane-wave PAW r²SCAN, at a cutoff of 540 eV, with no spin–orbit coupling, zero-point energy or entropy. The periodic cell has 260 sites and one guest for every 1.59 nm² of the interface, 13.6 Å from its images. Its size is fixed, and its second interface, whose atoms are held, is 11.6 Å away across the MoSi2. The learned potential PET-MAD proposed forms at the interface from 53 starts. r²SCAN relaxed 5 of those forms, mostly the likeliest to be lowest. The perfect crystal, in a cell of 81 sites, was searched likewise. Throughout, the perfect crystal included, the guest replaces one Mo atom. It may prefer another sort of site, which isn't compared here. A guest beside a vacancy wasn't tried, and a large one may lie lower there. Nor was it tried on the sites of the SiO2 or inside that, where it may lie lower. Relaxations ran to 0.015 eV/Å, looser than the program's default, on 2 k-points with a Gaussian smearing of 0.25 eV. Each energy is a single point on 16 k-points, at a smearing of 0.15 eV, with a search for lower electronic states, extrapolated to no smearing. In those the program solves a few k-points and interpolates to the rest, which isn't its default, and the search's trials take a coarser mesh. The other cells' meshes are about as dense. The other methods are such single points on r²SCAN's lowest structures, scaled to their own volume of MoSi2: PBEsol (510 eV, lengths × 0.9978) and RPBE (510 eV, lengths × 1.0101). Neighbours are an element's atoms up to 1.25 times as far as its nearest. A segregation energy is a form's energy less that of the guest's lowest form in the perfect crystal, so a negative one means that the interface binds it. The perfect crystal's lowest form was also relaxed in r²SCAN in a cell of 432 sites. That changes its lowest energy by -0.36 eV in r²SCAN, -0.29 eV in PBEsol and -0.29 eV in RPBE, and the segregation energies count from there. Whether the guest would dissolve or precipitate isn't tested.", "known_errors": "In our tests on 6 cases at interfaces, twice the area moved the lowest segregation energy by 0.04 eV on average (8% of the mean size, and at most 0.11 eV), and the change in the work of separation by 0.07 eV on average (8% of the mean size, and at most 0.18 eV). Harder searches on other potentials found a form over 0.05 eV lower, in the bulk or at the interface, in none of 20 random cases, and on the faces in 4 of 20. None of those tests had a compound wire or SiO2. In MoSi2 and WSi2 a defect's energy can converge slowly with the cell's size. So a weak binding's sign may differ at a lower coverage. ", "lab_check": "Too few measurements could be compared to pass or fail our segregation energies at interfaces. Against the only one, a loosely measured enthalpy at Al's interface with Al₂O₃, r²SCAN bound the guest too weakly, by 57% of the measured size.", "clean_interface": {"method": "r²SCAN", "surface_cells_of_wire_and_partner": [9, 7], "angle_between_their_shortest_lattice_vectors_deg": 19.0, "wire_strain_percent": 0, "partner_principal_strains_percent": [4.4, 4.0], "wire_thickness_A": 11.6, "partner_thickness_A": 11.3, "wire_atoms_in_a_full_layer": 27, "wire_atoms_added_at_the_interface": 6, "wires_outer_layers": [{"atoms": 6, "spacing_from_the_partners_first_layer_A": 0.84}, {"atoms": 27, "spacing_from_the_partners_first_layer_A": 2.99}], "pairs_across_the_interface": {"Mo-O": {"shortest_A": 1.95, "within_2.64_A": {"pairs_per_nm2": 2.5, "mean_A": 2.26}}, "Mo-Si": {"shortest_A": 3.43}, "Si-O": {"shortest_A": 1.62, "within_2.12_A": {"pairs_per_nm2": 7.5, "mean_A": 1.64}}, "Si-Si": {"shortest_A": 2.95}}, "work_of_separation_J_m2": 5.44, "parted_face": "The faces keep the interface's own arrangement or number of atoms, so they aren't both perfect.", "work_of_adhesion_against_a_perfect_face_J_m2": 4.83, "work_of_parting_one_layer_within_the_wire_J_m2": 3.98, "bonds_that_the_partners_bare_face_formed_A": {"O-O": [1.45, 1.6, 1.61, 1.61, 1.61, 1.62]}, "partner": "Every layer of it has distorted, by 0.36 to 0.96 Å.", "found_by": "learned potentials' searches over translations and the number of the wire's formula units, with the lowest forms relaxed in r²SCAN. The orientation and termination were chosen, and the interface was kept sharp.", "antisites": "The clean interface already has Mo on a site of the crystal's Si (1.3 Å from the plane). Sites here are named by their atoms in the clean cell. So a guest or vacancy in such an atom's place is really on the other sublattice, and its binding includes that antisite's removal, while the other element in its place restores the crystal's order."}, "in_the_perfect_crystal": [{"form": "in place of Mo", "r²SCAN": {"site_without_the_guest": {"neighbours": "10 Si at a mean 2.60 Å and 4 Mo at a mean 3.20 Å", "Voronoi_volume_A3": 13.3}, "guest_to_neighbours_A": {"Si": [2.63, 2.63, 2.67, 2.67, 2.67, 2.67, 2.67, 2.67, 2.67, 2.67], "Mo": [3.2, 3.2, 3.2, 3.2]}, "guest_Voronoi_volume_A3": 14.1, "largest_move_of_the_host_A": 0.07, "guest_Bader_charge_e": 2.08}}], "at_the_interface": [{"form": "in place of Mo, on the plane", "such_places_per_nm2": 0.63, "r²SCAN": {"site_without_the_guest": {"neighbours": "1 O at a mean 1.95 Å", "Voronoi_volume_A3": 16.2}, "guest_off_that_site_A": 0.77, "guest_to_neighbours_A": {"O": [1.73, 1.83]}, "guest_Voronoi_volume_A3": 17.1, "largest_move_of_the_host_A": 0.15, "guest_Bader_charge_e": 2.14, "segregation_energy_eV": -4.73}}, {"form": "in place of Mo, 1.3 Å from the plane", "such_places_per_nm2": 0.63, "r²SCAN": {"site_without_the_guest": {"neighbours": "1 O at a mean 2.39 Å, 5 Si at a mean 2.72 Å and 4 Mo at a mean 2.75 Å", "Voronoi_volume_A3": 16.1}, "guest_to_neighbours_A": {"Si": [2.48, 2.64, 2.69, 2.74, 2.95], "Mo": [2.69, 2.73, 2.73, 2.78], "O": [2.83]}, "guest_Voronoi_volume_A3": 16.6, "largest_move_of_the_host_A": 0.2, "guest_Bader_charge_e": 1.83, "segregation_energy_eV": -4.59}}, {"form": "in place of Mo, 1.8 Å from the plane (the roomiest site)", "such_places_per_nm2": 0.63, "r²SCAN": {"site_without_the_guest": {"neighbours": "6 Si at a mean 2.55 Å and 4 Mo at a mean 2.94 Å", "Voronoi_volume_A3": 17.2}, "guest_to_neighbours_A": {"Si": [2.56, 2.6, 2.64, 2.68, 2.8, 2.81], "Mo": [2.63, 2.65, 3.06], "O": [3.44, 3.75, 4.18]}, "guest_Voronoi_volume_A3": 18.3, "largest_move_of_the_host_A": 0.38, "guest_Bader_charge_e": 1.7, "segregation_energy_eV": -2.91}}, {"form": "in place of Mo, 1.8 Å from the plane (the tightest site)", "such_places_per_nm2": 0.63, "r²SCAN": {"site_without_the_guest": {"neighbours": "9 Si at a mean 2.57 Å and 2 Mo at a mean 3.16 Å", "Voronoi_volume_A3": 13.4}, "guest_to_neighbours_A": {"Si": [2.54, 2.55, 2.57, 2.61, 2.62, 2.69, 2.7, 2.88], "Mo": [2.96, 3.2], "O": [3.23, 3.92]}, "guest_Voronoi_volume_A3": 15.7, "largest_move_of_the_host_A": 0.73, "guest_Bader_charge_e": 1.74, "segregation_energy_eV": -1.2}}], "lowest_form": {"segregation_energy_eV": {"r²SCAN": -4.73, "PBEsol": -4.41, "RPBE": -4.3}, "agreement": "The methods agree on the sign. In r²SCAN, PBEsol and RPBE the interface binds the guest. They span 0.43 eV, or 9% of the largest."}, "cohesion": {"method": "The cell is parted between its two materials by 13 Å of vacuum, with a dipole correction, and relaxed. The change in the work of separation is the guest's energy on the faces less that in its lowest form at the interface (Rice and Wang's measure), so a positive one strengthens it and a negative one embrittles it. This is ideal brittle parting, with no plasticity, and it matters only as far as the guest gathers there. r²SCAN relaxed 2 of the potential's forms on the faces. The two materials stay joined at the cell's second interface.", "lab_check": "This sort missed its lab check, of the sign of a guest's effect on adhesion. With the guest in the lowest form that counted on either face, r²SCAN (in some cases r²SCAN+rVV10) had the right sign in 12 of 13 cases where it lowers a measured adhesion, and in 6 of 11 where it raises one (3 of 11 before we found values on oxides' faces unsound, and stopped counting them). With the guest kept on the wire's face those were 9 of 13 and 9 of 11. Most of the measurements are loose, and a bare face can be far more reactive than a real one.", "doubts": ["The bare oxygen-rich face is far more reactive than a real one, and the lowest way of pairing its oxygens wasn't searched for.", "Some of these results are doubtful; see the notes after them."], "with_the_guest_on_the_face_of_the_wire": {"form": "in place of Mo, 1.7 Å beneath the outermost plane of the face of MoSi2, though open to the vacuum", "r²SCAN": {"site_without_the_guest": {"neighbours": "4 Si at a mean 2.66 Å and 4 Mo at a mean 2.75 Å"}, "guest_off_that_site_A": 0.31, "guest_to_neighbours_A": {"Si": [2.47, 2.52, 2.56, 2.74], "Mo": [2.65, 2.72, 2.76, 2.77]}, "largest_move_of_the_host_A": 0.27, "guest_Bader_charge_e": 1.77, "change_in_work_function_eV": 0.03, "segregation_energy_eV": -5.2}, "change_in_work_of_separation_eV_per_guest": {"r²SCAN": -0.47, "PBEsol": -0.58, "RPBE": -0.37}, "at_this_coverage": {"r²SCAN": {"J_m2": -0.05, "percent_of_the_clean_work": -0.9}}, "agreement": "The methods agree on the sign. In r²SCAN, PBEsol and RPBE it lowers the work of this parting, which may not be the easiest. They span 0.21 eV, or 36% of the largest."}, "with_the_guest_on_the_face_of_the_other_material": "No value is given. That parting may be the easier one.", "notes_on_the_results": {"doubts": ["The host's moves on the faces count from a stored cell, which moves by up to 0.2 Å with no guest.", "In r²SCAN, PBEsol and RPBE, on the faces, the cell without the guest is magnetic, and the guest can change its moments.", "The clean MoSi2 parts more easily within itself, so this isn't where the joint would break, and its own atoms may also gain by staying on the other face.", "So its faces are metastable, and the value of a guest that disturbs them is unsure by up to about 2.0 eV."]}}, "structure": {"about": "The lowest form at the interface, relaxed in r²SCAN, in Å, from the guest outwards. The interface is normal to z.", "cell": [[13.552, 0.0, 0.0], [6.744, 11.755, 0.0], [-0.234, 0.089, 22.927]], "atoms": "Al 0.00 0.00 0.00; O 0.94 -0.62 1.32; O -1.42 0.94 0.67; Si -1.68 -1.40 -1.67; Mo -1.88 1.20 -1.65; Si 0.53 2.36 -1.62; Si 1.86 -1.61 2.18; Si -2.10 1.77 1.91; Mo 0.43 -2.83 -1.74; Mo 2.84 1.15 -1.61; Si 2.66 -1.45 -1.73; O -0.92 2.16 2.94; O 2.87 -2.54 1.29; O 0.89 -2.58 3.07; Mo -0.73 -0.80 -3.98; Si 1.54 0.49 -3.88; Si -0.72 1.77 -3.85; O -3.29 0.92 2.65; Si 4.13 1.27 0.47; O 2.87 -0.81 3.18; O -2.76 3.14 1.32; Si -4.15 -0.15 -1.69; Si -1.78 3.74 -1.74; O 1.71 2.57 3.29; Si 1.52 -2.08 -3.91; Si 0.27 2.43 4.00; Si -1.89 -3.97 -1.64; O 3.80 2.26 1.72; O -1.75 -3.01 3.29; Si -0.38 -2.69 4.07; O -3.83 -2.44 1.82; Si 2.65 3.76 -1.69; Si -2.95 0.51 -3.91; O 2.06 4.31 1.38; Si 0.78 4.91 0.57; Si 2.83 3.35 2.44; O -0.61 -1.28 4.83; Si -4.09 2.41 -1.72; O 0.39 1.18 5.01; Si 2.70 -4.14 -1.61; Si 4.21 -3.03 0.51; Si -0.69 -3.41 -3.89; Mo 1.55 3.10 -3.92; Si -4.75 -2.14 0.52; Mo -4.14 -2.73 -1.71; Si 4.96 -0.27 -1.75; Si -2.96 -2.10 -3.94; Mo 0.44 5.05 -1.76; Si -3.01 -3.65 2.54; Mo 0.43 -5.31 -1.27; Mo 3.81 -0.81 -3.95; O -2.46 -4.79 1.53; Si -3.88 4.02 0.51; O 5.60 0.59 0.93; Si 3.80 1.79 -3.87; O -0.20 5.49 1.72; O 0.00 -5.67 1.12; Si -0.20 -0.08 5.82; Mo -2.97 3.09 -3.94; Si 4.98 2.53 -1.67; Si 4.30 -0.85 3.94; Mo 4.90 -2.81 -1.76; Si -4.62 0.86 3.59; Si -1.59 -5.72 0.52; Si -0.71 4.40 -3.97; O -0.06 3.81 4.78; Si 0.42 -0.15 -6.19; O -6.08 -1.38 1.13; Mo 1.56 -4.75 -3.89; O 5.53 -1.09 2.90; O -0.11 -3.90 5.11; Si 3.80 -3.43 -3.92; O 4.50 0.60 4.61; O -4.52 -0.39 4.62; Mo -1.83 1.16 -6.20; O -5.96 0.68 2.70; Mo -5.23 -0.81 -3.95; O 1.96 -5.60 2.92; Si -1.81 -1.45 -6.20; O 3.81 4.28 3.33; Si 0.42 2.46 -6.19; Mo 0.44 -2.78 -6.16; O -1.53 0.42 6.60; Si -6.39 -1.45 -1.77; Si -5.24 1.80 -3.94; Mo -2.95 -4.72 -3.92; Si 6.55 -0.29 1.93; Mo 2.68 1.14 -6.21; O -4.79 2.24 4.41; Si -4.08 -5.32 -1.64; Si 2.70 -1.45 -6.18; O 0.95 -0.64 6.82; O -4.08 -4.36 3.52; O 4.36 -2.04 5.03; Si 3.80 4.42 -3.95; O -2.15 5.88 3.35; Si 1.54 5.72 -3.93; Si 6.08 0.51 -3.95; O -2.90 2.67 6.14; Mo 4.91 5.13 -1.70; O 3.19 -4.41 4.90; Si -5.21 -3.41 -3.91; Si -4.09 -0.15 -6.19; O 3.31 2.17 6.32; Mo 7.17 1.15 -1.79; Si -1.86 3.75 -6.23; Si -2.97 5.70 -3.92; Si 4.75 1.75 5.71; Si -1.83 -4.08 -6.19; Si 0.46 4.92 5.83; Si 3.18 -5.73 3.99; Si -4.25 3.29 5.51; O -3.61 -1.93 6.52; Si -4.96 -1.49 5.73; Si 3.79 -3.29 5.88; Si 2.66 3.76 -6.22; O 2.54 -2.80 6.77; Si -2.17 1.75 7.25; O -3.87 4.69 4.84; Si -6.41 -4.10 -1.65; Si -4.08 2.46 -6.22; Si 2.69 -4.09 -6.16; Mo 6.06 3.12 -3.94; Si -0.91 -4.96 6.05; Mo -4.09 -2.77 -6.18; Si 4.92 -0.16 -6.22; O 5.42 3.05 5.02; Si 5.18 4.41 4.19; Mo 0.41 5.06 -6.19; O -5.57 -2.81 5.03; Si 1.72 -1.77 7.68; O 1.72 4.33 6.62; Si -5.53 -4.20 4.22; Si 0.45 -5.37 -6.16; Si 7.16 3.76 -1.67; Si 4.93 2.47 -6.18; O -2.02 -4.12 6.89; O -0.96 2.61 7.90; Mo 4.93 -2.75 -6.20; Si 2.65 3.23 7.35; Mo -0.69 -0.83 -8.42; O -6.76 -4.14 3.17; O 6.48 4.63 3.24; Si 1.53 0.60 -8.47; Si -2.93 -2.95 7.57; O -0.80 5.37 6.75; Si -7.48 -2.13 -3.99; Si -0.71 1.80 -8.54; Si 1.55 -2.23 -8.33; O 1.69 2.42 8.35; O 0.63 -2.65 8.51; Si -6.33 -1.46 -6.22; Si -2.95 0.50 -8.49; O -1.95 -2.08 8.54; O 5.77 1.19 6.81; O 0.19 -5.74 6.95; O -3.31 1.35 8.32; O -6.13 -0.92 6.68; O 2.79 -1.03 8.63; Mo 1.55 3.14 -8.44; Si -4.06 -5.37 -6.21; Si -2.99 -2.15 -8.40; O 5.05 5.70 5.15; Si -0.72 -3.42 -8.51; Si 6.08 5.75 -3.86; Si 0.21 2.31 8.99; Mo 4.93 5.07 -6.16; Mo 3.83 -0.82 -8.52; O 8.39 3.98 1.55; O -5.74 -5.49 5.13; Si 7.59 5.21 2.23; Si 3.79 1.83 -8.51; Mo -2.97 3.13 -8.47; O 0.03 0.79 9.50; Mo 7.19 1.15 -6.18; Si -0.70 4.43 -8.46; Si -7.82 -5.10 2.43; Mo -7.47 -4.74 -3.95; Si -6.34 -4.08 -6.18; O -8.70 -4.16 1.47; Mo 1.58 -4.73 -8.39; Si -0.66 -2.43 9.45; O 3.86 4.00 8.07; Mo -5.23 -0.81 -8.40; Si 3.84 -3.42 -8.51; O -4.13 -3.62 8.40; Mo -2.94 -4.73 -8.40; Si 6.56 0.07 7.66; Si -5.22 1.78 -8.48; O 5.46 -0.75 8.52; Si 8.32 4.41 -3.91; Si 7.18 3.76 -6.19; Si -8.53 -5.42 -1.68; Si 3.83 4.44 -8.48; Si 1.54 5.75 -8.49; Si 4.18 -1.07 9.47; Si 6.08 0.53 -8.44; Si -4.52 1.10 9.35; O -5.91 0.80 8.60; Si -5.20 -3.44 -8.50; Si 2.04 -1.08 -10.29; Si -3.01 5.71 -8.47; O -0.19 -1.35 10.60; Si -1.97 -1.44 -10.48; O 0.07 3.30 10.26; Mo 6.07 3.13 -8.39; Mo 9.49 5.01 -1.68; Mo -1.85 1.15 -10.66; O 8.13 3.60 6.58; Mo 0.42 -2.88 -10.68; O -4.09 -0.15 10.29; Mo 2.64 1.22 -10.70; Si 0.00 0.31 11.09; O -1.03 -3.66 10.45; Si 5.00 3.96 9.23; Si 0.41 2.62 -11.03; O 3.97 0.05 10.66; O 4.40 -2.47 10.24; O 6.47 3.97 8.53; O 4.83 2.59 10.09; Si -7.49 -2.14 -8.46; Si -5.27 -4.30 9.31; Si 2.70 3.77 -10.62; O -6.55 -4.64 8.38; O -8.56 -3.91 6.78; Si -3.54 5.61 9.55; O -4.78 2.36 10.34; Si -1.83 3.78 -10.88; Si -4.13 -0.23 -10.96; Mo -4.12 -2.79 -10.63; Si 7.59 4.69 7.65; Si 0.42 -5.38 -10.44; Mo 0.38 5.14 -10.59; Si 6.01 5.72 -8.38; Si 4.97 0.01 -10.73; Si -8.59 -5.38 -6.20; O -3.04 4.44 10.61; Si -4.14 2.36 -10.91; Si -1.91 -4.04 -11.06; Si 2.64 -4.06 -10.94; O 2.49 -5.09 10.57; Si -7.92 -5.11 7.68; Mo -7.48 -4.71 -8.38; Mo 4.98 -2.83 -10.76; Mo 9.45 5.07 -6.17; Si -6.31 -1.42 -10.55; O -5.80 -3.29 10.48; O -4.65 -5.55 10.13; O 4.86 5.22 10.21; Si 4.99 2.51 -11.15; Si 8.34 4.41 -8.43; Mo 7.20 1.14 -10.58; Mo 5.00 5.12 -10.72; Si -4.06 -5.48 -11.12; Si -6.35 -3.99 -10.93; Si 7.23 3.68 -10.55; O 8.90 5.11 8.51; O -9.02 -5.54 8.78; Si -8.49 -5.32 -10.54; Mo 9.40 5.10 -10.66"}, "run_times": ["relaxations with the learned potential PET-MAD, which propose the guest's sites, 3 runs (81 to 260 atoms): 62 to 1,411 s each on 16 vCPUs (AMD EPYC).", "r²SCAN relaxation, 3 runs (81 atoms): 50 to 186 s each on 8 vCPUs (AMD EPYC, Intel Xeon).", "r²SCAN single point, with a search for lower electronic states, in the DFT code, 4 runs (81 atoms): 231 to 518 s each on 8 vCPUs (AMD EPYC, Intel Xeon).", "PBEsol stresses of the perfect crystal, for its lattice, in the DFT code (3 atoms): 20 s on 16 vCPUs (AMD EPYC).", "PBEsol single point, with a search for lower electronic states, in the DFT code, 4 runs (81 atoms): 78 to 370 s each on 8 vCPUs (AMD EPYC, Intel Xeon).", "RPBE stresses of the perfect crystal, for its lattice, in the DFT code (3 atoms): 19 s on 16 vCPUs (AMD EPYC).", "RPBE single point, with a search for lower electronic states, in the DFT code, 4 runs (81 atoms): 99 to 360 s each on 8 vCPUs (AMD EPYC, Intel Xeon).", "r²SCAN relaxation, 9 runs (260 atoms): 194 to 2,777 s each on 16 vCPUs (AMD EPYC, Intel Xeon, Intel Xeon 6975P-C).", "r²SCAN single point, with a search for lower electronic states, in the DFT code (260 atoms): 3,473 s on 32 vCPUs (Intel Xeon).", "r²SCAN relaxation, 5 runs (260 to 432 atoms): 17 to 106 s each on one H100.", "r²SCAN single point, with a search for lower electronic states, in the DFT code, 9 runs (260 to 432 atoms): 69 to 241 s each on one H100.", "PBEsol single point, with a search for lower electronic states, in the DFT code, 5 runs (260 to 432 atoms): 27 to 89 s each on one H100.", "PBEsol single point, with a search for lower electronic states, in the DFT code (260 atoms): 448 s on 32 vCPUs (AMD EPYC).", "RPBE single point, with a search for lower electronic states, in the DFT code, 5 runs (260 to 432 atoms): 30 to 94 s each on one H100.", "RPBE single point, with a search for lower electronic states, in the DFT code (260 atoms): 518 s on 32 vCPUs (Intel Xeon).", "r²SCAN relaxation, in which at least one calculation stopped for want of memory: 2,984 s on 16 vCPUs (Intel Xeon).", "rev-vdW-DF2 stresses of the perfect crystal, for its lattice, in the DFT code (3 atoms): 36 s on 16 vCPUs (Intel Xeon).", "rev-vdW-DF2 single point, with a search for lower electronic states, in the DFT code, 2 runs (81 atoms): 112 to 273 s each on 8 vCPUs (AMD EPYC, Intel Xeon).", "rev-vdW-DF2 single point, with a search for lower electronic states, in the DFT code, 2 runs (432 atoms): 34 to 42 s each on one H100."]}